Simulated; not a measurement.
{"formula": "C4H8N6O2", "space_group": "P2_1/c", "property": "refractive index and optical absorption", "method": {"name": "r²SCAN+rVV10 by independent particles, moved to HSE06's gap, without excitons, local fields, phonons or spin–orbit coupling", "program": "dft", "known_error": "In our tests on three crystals of molecules or rare-gas atoms the refractive index was 6 to 9% too high, partly because their relaxed cells are denser than the measured ones."}, "notes": ["Local fields, which are strong in a molecule or a molecular ion, would lower the index most along its bonds, and can halve the birefringence, though they hardly changed a carbonate's.", "The onsets rest on HSE06's gap, which is too narrow in such crystals, and leave out excitons, which lower a real edge and so take back much of that error, or reverse it. In our two tests, that gap lay 0.3 and 0.4 eV above the measured edge of absorption.", "The remaining notes are on the crystal's structure and ground state.", "In a crystal of molecules, the gap in r²SCAN+rVV10 was typically 35 to 45% narrower than by G₀W₀ in our tests."], "caution": "The crystal's structure or ground state is in some doubt; see the notes after the results.", "structure": {"cell": {"a": 3.68, "b": 15.89, "c": 11.669, "beta": 103.31}, "sites": [["C", "4e", 0.055, 0.0299, 0.2638], ["C", "4e", 0.0742, 0.6891, 0.0146], ["C", "4e", 0.2543, 0.1916, 0.0491], ["C", "4e", 0.3351, 0.1953, 0.672], ["H", "4e", -0.0098, 0.0912, 0.6092], ["H", "4e", 0.1494, 0.0931, 0.2437], ["H", "4e", 0.2095, 0.0847, 0.9509], ["H", "4e", 0.3143, 0.6848, 0.6657], ["H", "4e", 0.4036, 0.5866, 0.0804], ["H", "4e", 0.4037, 0.0952, 0.7824], ["H", "4e", 0.4116, 0.6722, 0.1754], ["H", "4e", 0.5129, 0.0771, 0.0897], ["O", "4e", 0.2081, 0.5021, 0.8612], ["O", "4e", 0.2017, 0.498, 0.3146], ["N", "4e", -0.0135, 0.7672, 0.0378], ["N", "4e", 0.0814, 0.1513, 0.5893], ["N", "4e", 0.33, 0.1121, 0.0287], ["N", "4e", 0.3211, 0.6464, 0.094], ["N", "4e", 0.4228, 0.2251, 0.1544], ["N", "4e", 0.4928, 0.1551, 0.7691]], "relaxed_in": "r²SCAN+rVV10", "starting_structure": "a measured one from the Crystallography Open Database"}, "values": {"refractive_index_at_long_wavelengths": 1.74, "electronic_permittivity": 3.02, "refractive_index_at_589_nm": 1.77, "refractive_index_at_589_nm_by_polarisation": {"at 26° from a": 1.53, "along b": 1.86, "at 39° from c": 1.9}, "birefringence_at_long_wavelengths": 0.344, "birefringence_at_589_nm": 0.369, "abbe_number": 33, "onset_of_direct_absorption_at_1_per_μm_eV": 5.64, "onset_above_band_gap_eV": 0.01, "onset_of_direct_absorption_at_10_per_μm_eV": 5.85, "direct_absorption_at_589_nm_per_μm": 0, "efficiency_of_an_ideal_solar_cell_0.5_μm_thick_by_direct_absorption_percent": 0.0}, "ground_state": {"method": "r²SCAN+rVV10", "program": "dft", "energy_above_hull_meV_per_atom": 40, "magnetic_order": "none"}, "notes_on_the_results": {"notes": ["Every transition is moved up by 0.96 eV, which makes the least direct gap 5.63 eV, as in HSE06. That is also its band gap.", "The transition across r²SCAN+rVV10's least direct gap, at Γ, is weak: its Kane energy 2|p|²/m is 0.27 eV, as a mean over polarisations. Several states lie at each end, and the Kane energy is summed over those at one end. The first transition at that point whose mean Kane energy is 1 eV or more lies 0.37 eV higher.", "Some polarisation reaches 1 per μm at 5.63 eV, and at 5.86 eV all of them do, a spread of 0.23 eV. The first polarisation lies along b and the last at 10° from a, 90° apart.", "Up to 13 eV, the mean ε₂, smoothed by 0.1 eV, has peaks of 8.3 at 6.2 eV and 1.8 at 7.9 eV.", "The remaining notes are on the crystal's structure and ground state.", "Its volume ends 7% smaller and its cell's a ends 7% shorter than in the measured structure from which it began. The calculation leaves out thermal and zero-point expansion."]}, "run_times": {"this_property": ["HSE06 single point with band energies (80 atoms, 10 k-points, bands at 8 k-points): 42 s on 32 vCPUs (Intel Xeon).", "r²SCAN+rVV10 single point with independent-particle optics (80 atoms, 24 k-points, 12-point k-mesh for the optics, 306 bands, k·p interpolation between the k-points): 40 s on 16 vCPUs (Intel Xeon).", "r²SCAN+rVV10 single point with independent-particle optics (80 atoms, 24 k-points, 1 k-point for the optics, 122 empty bands): 37 s on 16 vCPUs (Intel Xeon).", "Together these used 43 vCPU-minutes."]}}